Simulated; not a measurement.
{"formula": "C4H9FNO3P", "space_group": "P2_12_12_1", "property": "Bader charges", "method": {"name": "r²SCAN+rVV10, with Bader's analysis of the density", "program": "our DFT code", "known_error": "In our tests on over 100 crystals, our DFT code's and VASP's mean charges of an element differed by 0.01 e in the median, and by about 0.3 e at most, in perchlorates, where our DFT code's match a calculation with all the electrons."}, "notes": ["Sites are numbered by element in the order of the structure's list, and are given only where an element's atoms differ by 0.05 e or more.", "A Bader charge is not an oxidation state: in a salt it's usually smaller, and in an alloy it also counts how the atoms share the space.", "Our own script averages the atoms' charges, and gives any maximum of the density on a bond between two like atoms of a non-metal or metalloid to those atoms.", "The remaining notes are on the crystal's structure and ground state.", "In a crystal of molecules, the gap in r²SCAN+rVV10 was typically 35 to 45% narrower than by G₀W₀ in our tests."], "structure": {"cell": {"a": 6.713, "b": 8.546, "c": 10.969}, "sites": [["C", "4a", 0.0019, 0.0546, 0.4995], ["C", "4a", 0.0387, 0.4586, 0.2628], ["C", "4a", 0.179, 0.5944, 0.0775], ["C", "4a", 0.2191, 0.4813, 0.182], ["H", "4a", -0.004, 0.5699, 0.304], ["H", "4a", 0.0322, 0.1493, 0.5637], ["H", "4a", 0.0718, 0.3754, 0.3351], ["H", "4a", 0.0724, 0.6567, 0.592], ["H", "4a", 0.1568, 0.7104, 0.1172], ["H", "4a", 0.1893, 0.749, 0.7101], ["H", "4a", 0.1609, 0.471, 0.7379], ["H", "4a", 0.1984, 0.2713, 0.0756], ["H", "4a", 0.1905, 0.3977, 0.5183], ["P", "4a", 0.2222, 0.0075, 0.4076], ["O", "4a", 0.1248, 0.8932, 0.3059], ["O", "4a", 0.1357, 0.0914, 0.9792], ["O", "4a", 0.2046, 0.8442, 0.8506], ["N", "4a", 0.2083, 0.6733, 0.6367], ["F", "4a", 0.0458, 0.4205, 0.9294]], "relaxed_in": "r²SCAN+rVV10", "starting_structure": "a measured one from the Crystallography Open Database"}, "values": {"mean_charges_e": {"C": 0.16, "H": 0.22, "P": 3.64, "O": -1.48, "N": -1.18, "F": -0.67}, "charges_of_unlike_sites_e": {"C1": -0.12, "C2": 0.45, "C3": 0.01, "C4": 0.31, "H1": 0.07, "H2": 0.09, "H3": 0.06, "H4": 0.53, "H5": 0.05, "H6": 0.52, "H7": 0.09, "H8": 0.5, "H9": 0.06, "O1": -1.36, "O2": -1.53, "O3": -1.54}, "mean_basin_volumes_Å3": {"C": 7.6, "H": 4.7, "P": 3.6, "O": 17.4, "N": 12.4, "F": 14.6}}, "ground_state": {"method": "r²SCAN+rVV10", "program": "our DFT code", "energy_above_hull_meV_per_atom": 175, "magnetic_order": "none"}, "run_times": {"this_property": ["Our DFT code, r²SCAN+rVV10 single point with Bader charges (76 atoms, 72 k-points): 49 s on 16 vCPUs (AMD EPYC)."]}}